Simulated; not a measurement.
{"material": "amorphous Al₀.₉Sr₀.₁O₁.₄₅ on 4H-SiC", "family": "amorphous insulators on GaN and silicon carbide", "design": {"channel": "4H-SiC", "host": "Al", "guest": "Sr", "share": 0.1, "nitrogen": 0}, "what": "one cell of amorphous Al₀.₉Sr₀.₁O₁.₄₅", "formula": "Al44Sr5O71", "method": "Quenched from the melt with the learned potential PET-MAD, which also gave the vibrations, and relaxed with its cell in r²SCAN (our DFT code). The gap with vibrations is from one snapshot, so its difference from the gap at rest is noisy. A gap is at Γ. It passes over one filled level for every 20 anions, and up to as many empty ones that are spread over fewer than ten atoms. Our DFT code is version 0.2.0, and VASP is version 6.6.1, in our patched build r10. PET-MAD gives forces in two ways, as the gradient of its energy and by a quicker direct prediction, which needn't agree with it. This cell was quenched with the gradient, and the glasses in the method's own check against measurements with the direct forces. The optical permittivity is from r²SCAN in VASP.", "check_against_measurements": {"summary": "Barriers for holes were compared with 18 photoemission values from three groups, mostly of simple oxides on GaN. A change of insulator within one group's values was 0.63 eV off, against 1.03 eV for predicting no change, but among the metal oxides alone it was hardly better than predicting no change. Barriers for electrons failed the same check (1.6 eV off, no better than no change), and oxynitrides, the interface's own dipole and the other properties are unchecked.", "properties": {"barrier for holes": {"bar": "missed, with an error in a change of 0.63 eV, where 0.5 was allowed and predicting no change gives 1.03", "least_change_taken_as_resolved": "0.65 eV"}}, "failed": {"barrier for electrons": "an error in a change of 1.63 eV, against a bar of 0.50 and 1.60 for predicting no change"}}, "known_limit": "Against 12 measured cases on GaN and SiC, ten of this method's conduction edges were within about 0.8 eV, as often high as low. MgO's was about 3 eV too low, and that of an oxide of Al and Ti 1.5 eV too high. So a change in the barrier for electrons between insulators was no better than predicting none.", "caveats": ["By our own rule, a cell is partly crystallised if its cations' strongest Bragg peak is over half a perfect crystal's. Glassy ones have 0.15 to 0.4 of it, and some lie between.", "The hybrid's gaps of these glasses can miss those of real films by about 2 eV either way. Silica's is 9.9 eV against a measured 8.9 (Afanas'ev and Stesmans, 2000), and MgO's barriers on GaN are 2.3 eV for holes and 0.1 for electrons, against a measured 1.2 and 2.8 (Supardan and colleagues, 2019)."], "quench_ps": 13.8, "partly_crystallised": false, "density_g_cm3": 2.871, "optical_permittivity_zz": 2.527, "gap_ev": {"r2scan": 4.219, "hse06": 5.261, "dielectric_dependent_pbe0": 7.432, "dielectric_dependent_pbe0_with_vibrations": 7.314}, "cations": {"Al": {"anions_around": 4.205, "median_bond_angstrom": 1.783}, "Sr": {"anions_around": 6.8, "median_bond_angstrom": 2.725}}, "largest_force_left_ev_angstrom": 0.066, "structure_from_learned_potential": {"lattice_angstrom": [[11.704, 0.0, 0.0], [0.0, 11.704, 0.0], [0.0, 0.0, 11.704]], "sites_fractional": [["Sr", 0.3514, 0.0774, 0.962], ["Al", 0.9012, 0.2302, 0.169], ["Al", 0.401, 0.3243, 0.7529], ["Al", 0.9741, 0.5844, 0.8535], ["Al", 0.5661, 0.9515, 0.1213], ["O", 0.9544, 0.1024, 0.1242], ["O", 0.1383, 0.3057, 0.2194], ["O", 0.8454, 0.2281, 0.7144], ["O", 0.9298, 0.2899, 0.3125], ["Al", 0.0294, 0.6288, 0.2341], ["O", 0.1104, 0.5067, 0.6302], ["Al", 0.2345, 0.4265, 0.2108], ["O", 0.3866, 0.5561, 0.9094], ["O", 0.7847, 0.0275, 0.841], ["Al", 0.2429, 0.4797, 0.5829], ["Al", 0.6283, 0.2001, 0.1545], ["O", 0.732, 0.0003, 0.085], ["Al", 0.4062, 0.3224, 0.5062], ["O", 0.1785, 0.8893, 0.4551], ["Al", 0.0199, 0.6151, 0.6046], ["O", 0.913, 0.5273, 0.2603], ["O", 0.3289, 0.3033, 0.8854], ["O", 0.3238, 0.5796, 0.511], ["O", 0.7435, 0.3585, 0.9045], ["O", 0.1629, 0.9649, 0.8962], ["O", 0.0582, 0.6761, 0.096], ["Al", 0.2522, 0.8681, 0.7922], ["O", 0.569, 0.3343, 0.203], ["Al", 0.7458, 0.7898, 0.2218], ["O", 0.4115, 0.9478, 0.1384], ["O", 0.9752, 0.9094, 0.0483], ["O", 0.3824, 0.9334, 0.8226], ["Al", 0.6029, 0.3134, 0.9144], ["O", 0.5108, 0.4331, 0.5333], ["O", 0.1691, 0.1878, 0.7326], ["O", 0.5595, 0.9809, 0.963], ["O", 0.8053, 0.7461, 0.0866], ["O", 0.505, 0.7575, 0.952], ["Al", 0.3968, 0.053, 0.2444], ["Al", 0.4368, 0.2991, 0.2682], ["O", 0.1145, 0.5497, 0.9024], ["O", 0.1817, 0.0988, 0.512], ["Al", 0.5121, 0.874, 0.8627], ["Al", 0.0606, 0.035, 0.0009], ["Al", 0.3657, 0.4205, 0.97], ["Sr", 0.8574, 0.8309, 0.7259], ["Al", 0.2538, 0.0081, 0.4112], ["Al", 0.8177, 0.3588, 0.7694], ["Al", 0.8463, 0.4318, 0.9926], ["O", 0.0157, 0.7315, 0.3313], ["O", 0.5555, 0.0851, 0.2176], ["O", 0.6965, 0.643, 0.8571], ["O", 0.8409, 0.9034, 0.2625], ["Al", 0.661, 0.3997, 0.5313], ["O", 0.7226, 0.5143, 0.4594], ["O", 0.6058, 0.8331, 0.2048], ["Al", 0.8708, 0.9776, 0.1354], ["Al", 0.007, 0.4018, 0.2412], ["O", 0.4918, 0.6278, 0.69], ["O", 0.797, 0.0901, 0.4084], ["O", 0.1673, 0.1324, 0.0492], ["O", 0.8865, 0.5765, 0.9811], ["Al", 0.7982, 0.2293, 0.3678], ["Al", 0.8318, 0.5743, 0.3763], ["O", 0.1198, 0.5113, 0.2517], ["Al", 0.1118, 0.0531, 0.7774], ["Al", 0.4245, 0.6581, 0.0187], ["O", 0.932, 0.4214, 0.8491], ["O", 0.7129, 0.6859, 0.6133], ["O", 0.715, 0.8848, 0.4753], ["O", 0.5098, 0.392, 0.0047], ["Sr", 0.1117, 0.3244, 0.8893], ["O", 0.7431, 0.4344, 0.6593], ["Al", 0.1805, 0.6057, 0.0226], ["O", 0.9682, 0.743, 0.8744], ["Al", 0.8925, 0.1071, 0.7764], ["Al", 0.954, 0.7598, 0.0199], ["O", 0.9159, 0.5789, 0.5], ["Sr", 0.5887, 0.0729, 0.4651], ["Sr", 0.4218, 0.7491, 0.2717], ["O", 0.9852, 0.022, 0.6859], ["O", 0.25, 0.4542, 0.0631], ["Al", 0.8351, 0.9501, 0.4096], ["O", 0.7612, 0.2163, 0.2147], ["Al", 0.0884, 0.9773, 0.5689], ["Al", 0.4672, 0.5885, 0.5408], ["O", 0.532, 0.6915, 0.4524], ["Al", 0.6707, 0.7416, 0.472], ["O", 0.7142, 0.5032, 0.0749], ["Al", 0.6185, 0.6967, 0.7429], ["O", 0.4022, 0.9917, 0.3864], ["O", 0.1842, 0.9498, 0.6845], ["O", 0.9109, 0.6024, 0.7117], ["O", 0.4991, 0.5917, 0.134], ["Al", 0.6908, 0.0525, 0.9501], ["O", 0.3326, 0.4589, 0.7098], ["O", 0.4523, 0.2325, 0.3996], ["Al", 0.5761, 0.4666, 0.12], ["O", 0.3586, 0.4208, 0.2845], ["O", 0.3605, 0.1995, 0.1791], ["O", 0.9364, 0.3568, 0.0958], ["O", 0.7536, 0.6991, 0.3433], ["Al", 0.2326, 0.209, 0.6006], ["O", 0.2522, 0.3415, 0.5176], ["O", 0.2309, 0.0596, 0.2731], ["Al", 0.0545, 0.8072, 0.4462], ["O", 0.6927, 0.2777, 0.4582], ["O", 0.61, 0.844, 0.7545], ["Al", 0.8038, 0.5629, 0.606], ["O", 0.9697, 0.9335, 0.472], ["O", 0.2912, 0.6881, 0.079], ["O", 0.0412, 0.7583, 0.586], ["Al", 0.7457, 0.6332, 0.9949], ["O", 0.0053, 0.1173, 0.8817], ["Al", 0.205, 0.1757, 0.1846], ["Al", 0.3593, 0.6038, 0.7684], ["O", 0.6323, 0.1894, 0.0013], ["O", 0.3849, 0.2309, 0.6319], ["O", 0.2732, 0.7227, 0.7781], ["O", 0.5434, 0.3072, 0.7828]]}, "structure_after_r2scan": {"lattice_angstrom": [[11.726, 0.073, 0.031], [0.073, 11.796, 0.11], [0.031, 0.11, 11.547]], "sites_fractional": [["Sr", 0.352, 0.0792, 0.9568], ["Al", 0.9027, 0.2283, 0.1727], ["Al", 0.4014, 0.3271, 0.7519], ["Al", 0.9741, 0.5848, 0.8553], ["Al", 0.5665, 0.9532, 0.12], ["O", 0.9561, 0.1011, 0.127], ["O", 0.1381, 0.3041, 0.2208], ["O", 0.86, 0.2357, 0.7148], ["O", 0.928, 0.2878, 0.3166], ["Al", 0.0301, 0.6267, 0.2373], ["O", 0.1097, 0.5078, 0.6238], ["Al", 0.2333, 0.4238, 0.2151], ["O", 0.3858, 0.5562, 0.9093], ["O", 0.7807, 0.0325, 0.8317], ["Al", 0.2431, 0.4821, 0.5791], ["Al", 0.6298, 0.1985, 0.1533], ["O", 0.7337, 0.0014, 0.0818], ["Al", 0.4066, 0.3236, 0.5036], ["O", 0.1774, 0.8929, 0.4564], ["Al", 0.0162, 0.6145, 0.6019], ["O", 0.9126, 0.5273, 0.2607], ["O", 0.3305, 0.3057, 0.8871], ["O", 0.3244, 0.5822, 0.507], ["O", 0.7452, 0.3571, 0.907], ["O", 0.1657, 0.9642, 0.899], ["O", 0.0582, 0.6742, 0.0962], ["Al", 0.2542, 0.8695, 0.7927], ["O", 0.5692, 0.3313, 0.2022], ["Al", 0.7464, 0.7919, 0.2218], ["O", 0.4124, 0.9506, 0.1364], ["O", 0.9766, 0.9092, 0.0493], ["O", 0.3836, 0.9358, 0.8182], ["Al", 0.6039, 0.3149, 0.912], ["O", 0.5092, 0.4328, 0.5328], ["O", 0.1709, 0.186, 0.7353], ["O", 0.5607, 0.9806, 0.9595], ["O", 0.8066, 0.7461, 0.0871], ["O", 0.5011, 0.7586, 0.9525], ["Al", 0.3973, 0.0531, 0.2432], ["Al", 0.4371, 0.2957, 0.2669], ["O", 0.1155, 0.5505, 0.901], ["O", 0.1836, 0.1015, 0.5119], ["Al", 0.5119, 0.8743, 0.8613], ["Al", 0.0632, 0.0338, 0.0037], ["Al", 0.366, 0.4211, 0.9713], ["Sr", 0.8551, 0.8309, 0.7211], ["Al", 0.256, 0.0088, 0.4131], ["Al", 0.8229, 0.3611, 0.7719], ["Al", 0.8464, 0.4317, 0.9948], ["O", 0.0236, 0.7313, 0.3317], ["O", 0.5559, 0.0841, 0.2157], ["O", 0.6958, 0.6428, 0.8597], ["O", 0.8397, 0.9035, 0.2628], ["Al", 0.6598, 0.3984, 0.535], ["O", 0.7196, 0.5118, 0.4597], ["O", 0.6064, 0.8344, 0.204], ["Al", 0.8715, 0.9791, 0.1347], ["Al", 0.0051, 0.4, 0.2438], ["O", 0.4914, 0.6272, 0.6891], ["O", 0.7935, 0.0887, 0.4114], ["O", 0.1671, 0.1344, 0.0471], ["O", 0.8865, 0.5747, 0.9838], ["Al", 0.7959, 0.228, 0.3722], ["Al", 0.8273, 0.5718, 0.3755], ["O", 0.1183, 0.5072, 0.2571], ["Al", 0.1121, 0.0521, 0.7776], ["Al", 0.4226, 0.6569, 0.0176], ["O", 0.9339, 0.422, 0.8529], ["O", 0.7111, 0.6842, 0.6135], ["O", 0.7154, 0.8829, 0.4765], ["O", 0.5114, 0.394, 0.0026], ["Sr", 0.1122, 0.322, 0.8919], ["O", 0.7421, 0.4345, 0.663], ["Al", 0.1805, 0.6049, 0.0219], ["O", 0.9646, 0.7429, 0.8738], ["Al", 0.8943, 0.1087, 0.7738], ["Al", 0.9549, 0.7614, 0.0207], ["O", 0.912, 0.5781, 0.499], ["Sr", 0.5849, 0.07, 0.4682], ["Sr", 0.422, 0.7507, 0.2688], ["O", 0.9864, 0.0259, 0.6827], ["O", 0.2505, 0.4549, 0.0656], ["Al", 0.8335, 0.9502, 0.4103], ["O", 0.7617, 0.214, 0.2154], ["Al", 0.0879, 0.9808, 0.5669], ["Al", 0.4673, 0.5886, 0.5384], ["O", 0.5319, 0.6926, 0.4502], ["Al", 0.6691, 0.7424, 0.4717], ["O", 0.7148, 0.5016, 0.0777], ["Al", 0.6168, 0.6954, 0.7437], ["O", 0.4034, 0.9911, 0.3872], ["O", 0.1825, 0.9491, 0.6843], ["O", 0.9093, 0.6003, 0.7126], ["O", 0.4976, 0.5892, 0.1344], ["Al", 0.6897, 0.0539, 0.9454], ["O", 0.3319, 0.4613, 0.7086], ["O", 0.4529, 0.2295, 0.4008], ["Al", 0.5761, 0.4653, 0.1199], ["O", 0.3578, 0.4157, 0.2884], ["O", 0.3608, 0.1999, 0.177], ["O", 0.9375, 0.3551, 0.0983], ["O", 0.7532, 0.6992, 0.3434], ["Al", 0.2331, 0.2106, 0.6007], ["O", 0.2527, 0.344, 0.5165], ["O", 0.2325, 0.0595, 0.2722], ["Al", 0.0557, 0.81, 0.4459], ["O", 0.6909, 0.2767, 0.4634], ["O", 0.6095, 0.8419, 0.7526], ["Al", 0.8016, 0.5617, 0.6074], ["O", 0.9693, 0.9353, 0.4708], ["O", 0.2893, 0.6866, 0.0783], ["O", 0.0364, 0.7569, 0.5856], ["Al", 0.7476, 0.6327, 0.9983], ["O", 0.004, 0.1127, 0.8825], ["Al", 0.2056, 0.1763, 0.1834], ["Al", 0.3579, 0.6048, 0.7667], ["O", 0.6304, 0.1887, 0.9982], ["O", 0.3843, 0.2329, 0.6334], ["O", 0.2754, 0.7254, 0.7788], ["O", 0.5445, 0.3084, 0.7791]]}, "run_times": ["r²SCAN and HSE06 on the channel's crystal in our DFT code (8 atoms): 8 s on 16 vCPUs (Intel Xeon).", "melt and quench of the insulator on the channel with PET-MAD, 10 runs (295 atoms): 762 to 1,930 s each on 16 vCPUs (AMD EPYC, Intel Xeon).", "r²SCAN relaxation of the stack in our DFT code, 10 runs (391 atoms): 172 to 510 s each on 16 vCPUs (AMD EPYC, Intel Xeon).", "melt, quench and vibrations of the glass with PET-MAD, on its energy's gradient, 6 runs (120 atoms): 3,683 to 3,813 s each on 4 vCPUs (AMD EPYC).", "r²SCAN relaxation of the glass in our DFT code, 6 runs (120 atoms): 91 to 469 s each on 16 vCPUs (AMD EPYC, Intel Xeon).", "levels of the glass in our DFT code, once with HSE06 and twice with dielectric-dependent PBE0, 6 runs (120 atoms): 153 to 472 s each on 16 vCPUs (AMD EPYC, Intel Xeon)."]}